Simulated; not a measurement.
{"material": "amorphous SiO₂/largely crystalline HfO₂ with an oxide layer of 75% Ba and 25% Ga", "family": "dipole layers between amorphous silica and largely crystalline hafnia", "design": {"dopant": "Ba", "codopant": "Ga", "share": 25}, "added_cations_1e14_per_cm2": {"Ba": 5.44, "Ga": 1.81}, "method": "Learned potentials made this structure. NEP89 quenched the two films, and PET-MAD relaxed them, and then, with every mass set to 25 u, melted the middle of the stack at 5000 K, held it at 3200 K for 4.5 ps, cooled it to 1400 K in 9 ps and then to 100 K, and relaxed it. r²SCAN at 500 eV (PAW, Γ point, dipole correction) then relaxed it for up to 12 steps, towards 0.12 eV/Å. Atoms tagged 0 stayed where the potentials put them, and those tagged 2 moved as one body. The undoped stacks' and crystalline oxides' values were calculated beforehand in the DFT code, with the same PAW files. A threshold shift is the vacuum step of a blank, which is the same stack with a layer of HfO₂, less this stack's.", "check_against_measurements": "This method missed its check: for six elements, differences between mean shifts were 0.32 V off, where 0.25 was allowed and predicting no change gives 0.44. That supports a large change's direction, and not its size. The other quantities are unchecked. No measured shift was compared for Ba. No measured shift was compared for Ga.", "limits": "There is no silicon channel, gate metal or fixed charge, and the layer was put at the interface by hand. The potentials have no explicit long-range electrostatics. PET-MAD's energies favour large dipoles more than r²SCAN's do, so it probably exaggerates differences between layers. The slab's free faces can set its gap. The melt's height is fixed by an assumed volume for each oxide, which the added thickness mostly repeats.", "note": "This is one small glass. Its step scatters from glass to glass by 0.6 to 1.2 V, depending on the layer, so only the mean of many is a prediction. A state's shares are as the DFT code divides it among the atoms, and another division would give other shares.", "zero_of_the_shifts": "The blank only adds HfO₂ to HfO₂, which should shift nothing, yet its vacuum step lies 0.26 ± 0.05 V from that of the stack with no layer, for an unknown cause. So the zero of these shifts is unsure by about that much, and those from the blank were mostly more negative than the measured ones.", "threshold_shift_of_all_cells_V": {"mean": -0.986, "standard_error": 0.088, "cells": 128, "mean_from_the_stack_with_no_layer": -0.721}, "r2SCAN": {"vacuum_step_hafnia_less_silica_eV": -3.532, "slab_gap_eV": 1.015, "highest_filled_state_shares": {"Si": 0.02, "O": 0.94, "Hf": 0.0, "Ba": 0.04, "Ga": 0.0}, "lowest_empty_state_shares": {"Si": 0.0, "O": 0.4, "Hf": 0.6, "Ba": 0.0, "Ga": 0.0}, "threshold_shift_V": 2.285, "largest_force_left_eV_per_angstrom": 0.094, "dopants": {"Ba": {"effective_coordination_number": 5.5, "oxygen_bond_angstrom": 2.697, "share_of_its_oxygens_on_Si": 0.61, "share_of_its_oxygens_on_Hf": 0.39}, "Ga": {"effective_coordination_number": 3.93, "oxygen_bond_angstrom": 1.851, "share_of_its_oxygens_on_Si": 0.38, "share_of_its_oxygens_on_Hf": 0.62}}, "Si_O_Si_bridges": 45, "oxygens_on_one_Si": 8, "O_O_bonds": 0}, "structure_from_the_learned_potentials": {"cell_angstrom": [10.5, 10.5, 29.0], "elements": "Si O O O O O O Si O Si O O Si O Si Si O O O O O O O Si O Si Si Si O Si O O Si O Si O O O Si Si O O O O O O Si Si O O O O O O Si Si O O O O O Si Si O O O O Si O Si O Si Hf O O Hf O O Hf Hf Hf O O Hf O O Hf O O O O O O Hf Hf O O Hf O O O O O O O O Hf O O Hf O O Hf Hf O O Hf O O O O O O Hf O Hf O O O Hf O O O Hf Hf Hf Hf O O O O O Hf Hf Ba Ba Ba Ba O O O O O Ga Ba O O O Ga O Ba", "tags": "11101010101011101001100101010110001111101001011000011100110100110100000121111222111222112121221211121112111222122122121122212111121221212121222211111111111111111", "positions_angstrom": [[7.216, 4.039, 11.693], [2.295, 10.366, 11.067], [2.603, 3.937, 13.911], [4.388, 4.452, 5.903], [2.758, 7.84, 11.627], [7.135, 4.186, 5.836], [2.391, 2.465, 11.78], [8.097, 5.47, 6.211], [6.037, 3.014, 12.069], [2.338, 1.19, 5.647], [6.403, 1.146, 9.642], [5.652, 2.505, 7.28], [5.742, 7.624, 9.479], [5.842, 9.082, 10.156], [9.876, 3.893, 13.15], [0.326, 8.301, 8.272], [8.304, 10.135, 9.51], [5.387, 7.601, 7.88], [7.51, 8.94, 6.814], [6.953, 0.51, 11.981], [4.711, 6.726, 13.029], [2.685, 3.723, 7.615], [7.8, 0.941, 7.404], [2.217, 3.983, 12.358], [9.202, 10.196, 5.258], [5.765, 1.459, 12.52], [0.176, 9.542, 5.59], [3.788, 6.606, 11.643], [9.549, 5.746, 5.51], [3.09, 1.265, 10.917], [7.144, 6.788, 9.549], [5.148, 8.707, 5.618], [6.307, 1.23, 8.052], [0.181, 9.492, 7.204], [1.736, 8.845, 10.839], [6.881, 5.414, 12.443], [9.652, 8.169, 9.32], [4.685, 6.723, 10.309], [7.3, 5.334, 8.908], [5.132, 10.328, 5.875], [9.44, 5.264, 13.901], [1.743, 5.409, 5.675], [5.978, 4.854, 8.116], [3.066, 5.153, 11.606], [0.517, 6.892, 7.482], [3.423, 1.732, 9.405], [6.058, 6.068, 13.675], [0.481, 6.482, 5.908], [0.49, 7.967, 5.122], [2.345, 2.781, 5.189], [3.814, 0.568, 5.329], [4.374, 0.965, 11.881], [1.662, 8.579, 9.222], [0.618, 4.305, 12.195], [2.765, 4.144, 6.045], [6.256, 7.944, 6.55], [7.528, 4.264, 10.116], [7.026, 7.133, 14.467], [8.501, 5.274, 7.786], [5.712, 1.304, 14.125], [6.557, 0.323, 5.212], [7.849, 10.387, 6.143], [7.063, 10.124, 10.558], [10.056, 0.278, 10.972], [1.267, 0.123, 5.017], [1.016, 2.654, 9.238], [5.297, 0.058, 7.5], [2.272, 2.344, 8.36], [1.971, 1.234, 7.23], [5.749, 4.013, 6.726], [7.004, 6.656, 5.931], [9.423, 9.284, 10.558], [9.966, 2.284, 23.547], [3.995, 6.095, 19.268], [7.298, 4.16, 20.288], [0.549, 5.702, 19.823], [8.429, 0.453, 16.227], [3.569, 4.032, 23.974], [2.126, 7.531, 22.452], [4.717, 5.781, 23.54], [3.205, 4.164, 18.662], [4.833, 3.715, 19.718], [3.988, 0.34, 16.634], [9.965, 5.783, 23.556], [5.966, 5.782, 21.955], [6.008, 0.53, 23.921], [0.806, 2.26, 19.846], [1.871, 4.069, 20.373], [8.817, 7.534, 23.983], [4.9, 0.881, 19.494], [8.82, 0.54, 23.982], [1.932, 0.453, 20.31], [8.818, 4.032, 23.977], [4.715, 9.278, 23.546], [0.579, 9.454, 19.766], [0.716, 9.276, 21.971], [7.599, 2.392, 18.247], [6.293, 2.301, 19.83], [1.748, 5.642, 18.21], [0.76, 4.034, 23.92], [1.437, 7.567, 20.129], [6.86, 9.59, 18.096], [9.987, 0.809, 19.512], [3.244, 9.28, 22.158], [9.658, 7.81, 15.414], [0.282, 8.59, 11.519], [3.043, 7.492, 18.015], [8.496, 2.284, 22.158], [0.76, 0.533, 23.92], [7.382, 7.533, 22.449], [9.755, 9.17, 18.237], [3.568, 7.531, 23.973], [9.967, 9.282, 23.558], [5.84, 5.716, 19.849], [8.495, 9.285, 22.171], [3.24, 5.781, 22.157], [8.418, 0.313, 18.125], [0.723, 2.282, 21.965], [6.678, 7.532, 20.24], [7.28, 0.497, 20.323], [0.714, 5.786, 21.969], [3.247, 2.28, 22.164], [6.009, 4.038, 23.921], [3.311, 0.373, 18.383], [3.569, 0.529, 23.977], [5.917, 9.398, 19.801], [10.126, 2.709, 14.2], [1.809, 9.421, 18.153], [4.126, 8.96, 19.034], [7.383, 0.534, 22.454], [8.768, 5.056, 16.486], [8.494, 5.784, 22.168], [6.008, 7.528, 23.916], [8.424, 4.561, 18.351], [7.38, 4.034, 22.449], [0.418, 8.907, 16.439], [4.715, 2.281, 23.553], [2.297, 2.27, 18.419], [5.969, 2.288, 21.97], [9.257, 6.137, 19.228], [0.759, 7.533, 23.93], [5.969, 9.277, 21.964], [2.131, 4.031, 22.448], [2.132, 0.53, 22.45], [7.604, 2.754, 15.274], [2.846, 1.446, 14.545], [9.572, 10.407, 13.416], [5.965, 9.417, 15.625], [8.603, 3.38, 12.227], [10.168, 3.718, 19.067], [5.811, 4.959, 14.863], [6.477, 5.307, 17.956], [4.58, 7.211, 16.772], [5.21, 5.508, 16.512], [1.234, 5.222, 15.531], [1.872, 7.563, 16.383], [3.855, 4.306, 16.84], [0.936, 10.299, 15.279], [8.62, 6.373, 15.099], [8.117, 8.971, 11.528], [9.283, 2.114, 9.478]]}, "structure_after_r2SCAN": {"cell_angstrom": [10.5, 10.5, 29.0], "elements": "Si O O O O O O Si O Si O O Si O Si Si O O O O O O O Si O Si Si Si O Si O O Si O Si O O O Si Si O O O O O O Si Si O O O O O O Si Si O O O O O Si Si O O O O Si O Si O Si Hf O O Hf O O Hf Hf Hf O O Hf O O Hf O O O O O O Hf Hf O O Hf O O O O O O O O Hf O O Hf O O Hf Hf O O Hf O O O O O O Hf O Hf O O O Hf O O O Hf Hf Hf Hf O O O O O Hf Hf Ba Ba Ba Ba O O O O O Ga Ba O O O Ga O Ba", "tags": "11101010101011101001100101010110001111101001011000011100110100110100000121111222111222112121221211121112111222122122121122212111121221212121222211111111111111111", "positions_angstrom": [[7.118, 4.108, 11.675], [2.174, 10.473, 11.043], [2.445, 4.122, 13.797], [4.388, 4.452, 5.903], [2.694, 7.974, 11.631], [7.135, 4.186, 5.836], [2.334, 2.579, 11.733], [8.097, 5.47, 6.211], [5.942, 3.056, 11.96], [2.338, 1.19, 5.647], [6.379, 1.16, 9.646], [5.652, 2.505, 7.28], [5.711, 7.641, 9.471], [5.788, 9.093, 10.161], [9.769, 4.177, 13.148], [0.326, 8.301, 8.272], [8.243, 10.132, 9.477], [5.387, 7.601, 7.88], [7.51, 8.94, 6.814], [6.836, 0.518, 11.979], [4.519, 6.781, 12.969], [2.685, 3.723, 7.615], [7.8, 0.941, 7.404], [2.063, 4.107, 12.236], [9.202, 10.196, 5.258], [5.668, 1.518, 12.457], [0.176, 9.542, 5.59], [3.652, 6.694, 11.552], [9.549, 5.746, 5.51], [2.999, 1.345, 10.876], [7.103, 6.786, 9.579], [5.148, 8.707, 5.618], [6.307, 1.23, 8.052], [0.181, 9.492, 7.204], [1.648, 8.938, 10.83], [6.713, 5.477, 12.412], [9.634, 8.2, 9.308], [4.604, 6.766, 10.267], [7.297, 5.351, 8.9], [5.132, 10.328, 5.875], [9.411, 5.671, 13.71], [1.743, 5.409, 5.675], [5.978, 4.854, 8.116], [2.871, 5.279, 11.462], [0.517, 6.892, 7.482], [3.447, 1.767, 9.39], [5.883, 6.195, 13.595], [0.481, 6.482, 5.908], [0.49, 7.967, 5.122], [2.345, 2.781, 5.189], [3.814, 0.568, 5.329], [4.254, 1.022, 11.887], [1.642, 8.616, 9.227], [0.451, 4.355, 12.062], [2.765, 4.144, 6.045], [6.256, 7.944, 6.55], [7.553, 4.296, 10.132], [6.814, 7.322, 14.334], [8.501, 5.274, 7.786], [5.628, 1.449, 14.072], [6.557, 0.323, 5.212], [7.849, 10.387, 6.143], [7.013, 10.139, 10.531], [9.943, 0.356, 10.991], [1.267, 0.123, 5.017], [1.035, 2.616, 9.276], [5.297, 0.058, 7.5], [2.272, 2.344, 8.36], [1.971, 1.234, 7.23], [5.749, 4.013, 6.726], [7.004, 6.656, 5.931], [9.368, 9.328, 10.53], [9.65, 2.698, 23.459], [3.765, 6.501, 19.176], [7.041, 4.563, 20.209], [0.274, 6.1, 19.716], [8.246, 0.766, 16.181], [3.252, 4.447, 23.886], [1.81, 7.946, 22.364], [4.401, 6.196, 23.452], [2.956, 4.564, 18.593], [4.589, 4.128, 19.635], [3.787, 0.653, 16.535], [9.649, 6.198, 23.468], [5.65, 6.196, 21.867], [5.692, 0.945, 23.833], [0.554, 2.66, 19.738], [1.599, 4.468, 20.296], [8.501, 7.949, 23.894], [4.651, 1.29, 19.356], [8.504, 0.954, 23.894], [1.665, 0.866, 20.242], [8.502, 4.446, 23.889], [4.399, 9.693, 23.458], [0.337, 9.852, 19.664], [0.4, 9.691, 21.882], [7.342, 2.785, 18.149], [6.043, 2.71, 19.724], [1.509, 6.031, 18.145], [0.444, 4.449, 23.832], [1.166, 7.964, 20.079], [6.608, 9.947, 18.022], [9.74, 1.213, 19.411], [2.928, 9.694, 22.07], [9.315, 8.222, 15.325], [0.208, 8.655, 11.506], [2.803, 7.868, 17.885], [8.18, 2.699, 22.07], [0.444, 0.948, 23.832], [7.066, 7.948, 22.36], [9.486, 9.534, 18.198], [3.252, 7.946, 23.884], [9.651, 9.697, 23.469], [5.607, 6.125, 19.744], [8.179, 9.7, 22.083], [2.924, 6.196, 22.069], [8.166, 0.673, 18.062], [0.407, 2.697, 21.876], [6.422, 7.948, 20.18], [7.002, 0.905, 20.249], [0.398, 6.201, 21.88], [2.931, 2.695, 22.075], [5.693, 4.453, 23.832], [3.062, 0.76, 18.245], [3.253, 0.944, 23.888], [5.635, 9.808, 19.697], [10.067, 3.196, 14.38], [1.545, 9.816, 18.055], [3.862, 9.352, 18.93], [7.067, 0.949, 22.366], [8.556, 5.39, 16.334], [8.178, 6.199, 22.079], [5.692, 7.942, 23.828], [8.189, 4.942, 18.188], [7.064, 4.449, 22.36], [0.126, 9.253, 16.362], [4.399, 2.696, 23.465], [2.049, 2.668, 18.327], [5.653, 2.702, 21.882], [8.999, 6.527, 19.079], [0.443, 7.948, 23.842], [5.653, 9.692, 21.875], [1.814, 4.446, 22.36], [1.816, 0.945, 22.361], [7.457, 3.016, 15.15], [2.657, 1.602, 14.346], [9.343, 10.549, 13.299], [5.846, 9.673, 15.487], [8.443, 3.505, 12.411], [9.914, 4.116, 18.975], [5.631, 5.152, 14.842], [6.25, 5.725, 17.864], [4.323, 7.548, 16.644], [4.999, 5.853, 16.409], [1.121, 5.443, 15.416], [1.56, 7.893, 16.324], [3.614, 4.701, 16.787], [0.71, 10.603, 15.204], [8.475, 6.683, 14.904], [8.06, 9.011, 11.513], [9.267, 2.109, 9.408]]}, "run_times": ["melt and quench of 2 cells with the learned potential PET-MAD, 64 runs (161 atoms): 2,061 to 5,702 s each on 4 vCPUs (AMD EPYC, Intel Xeon).", "r²SCAN relaxation, 128 runs (161 atoms): 118 to 1,322 s each on 16 vCPUs (AMD EPYC, Intel Xeon).", "HSE06 single point, 4 runs (161 atoms): 533 to 965 s each on 16 vCPUs (AMD EPYC, Intel Xeon)."]}